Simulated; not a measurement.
{"formula": "SrZrO3", "space_group": "I4/mcm", "property": "Seebeck coefficient against doping and temperature", "of": {"carriers": "holes"}, "method": {"name": "Boltzmann equation at a constant relaxation time, on r²SCAN's bands with spin–orbit coupling", "program": "The DFT code and BoltzTraP2 26.3.1"}, "notes": ["BoltzTraP2 interpolated the bands from 172 k-points that symmetry leaves distinct, and misses further points near the edges by about 1 meV.", "Each mass is that of one parabolic band with as many holes and the same conductivity or Seebeck coefficient.", "The values without an axis are for grains of all orientations side by side.", "While one sign of carrier conducts, the coefficient depends on how the relaxation time changes with energy, and not on its length. The second set of values has scattering in proportion to the density of states, which in doped crystals missed measurements by more, nearly always falling short, and sometimes had the wrong sign.", "Doping only moves the Fermi level in the static crystal's bands, which is crude at 10²¹ per cm³. Phonon drag and polarons are left out, and whether the crystal can be so doped or so heated isn't calculated.", "The remaining notes are on the crystal's structure and ground state.", "A real form can lie above another if it is made at high pressure or temperature. DFT can also misrank two forms, as r²SCAN puts rutile above anatase, and hcp Co above bcc.", "The gap in r²SCAN is typically 20 to 30% too narrow, by our tests."], "caution": "Some of these results are doubtful; see the notes after them.", "structure": {"cell": {"a": 5.771, "c": 8.358}, "sites": [["Sr", "4b", 0, 0.5, 0.25], ["Zr", "4c", 0, 0, 0], ["O", "4a", 0, 0, 0.25], ["O", "8h", 0.192, 0.692, 0]], "relaxed_in": "r²SCAN", "starting_structure": "a calculated one from the Materials Project"}, "values": {"net_doping_per_cm3": [1e+18, 1e+19, 1e+20, 1e+21], "seebeck_coefficient_microvolt_per_K": {"300 K": [749, 551, 354, 172], "600 K": [845, 647, 449, 256], "900 K": [898, 699, 501, 305]}, "seebeck_coefficient_with_scattering_by_density_of_states_microvolt_per_K": {"300 K": [692, 493, 296, 111], "600 K": [784, 586, 388, 198], "900 K": [848, 650, 452, 259]}, "seebeck_coefficient_by_axis_microvolt_per_K": {"a": {"300 K": [762, 563, 367, 187], "600 K": [861, 663, 465, 271], "900 K": [910, 712, 513, 317]}, "c": {"300 K": [738, 539, 342, 156], "600 K": [825, 627, 429, 236], "900 K": [880, 681, 483, 288]}}, "conductivity_over_relaxation_time_1e18_per_ohm_m_s": {"300 K": [0.011, 0.11, 1.1, 10], "600 K": [0.0089, 0.089, 0.89, 8.6], "900 K": [0.0077, 0.077, 0.77, 7.5]}, "conductivity_over_relaxation_time_by_axis_1e18_per_ohm_m_s": {"a": {"300 K": [0.0081, 0.081, 0.81, 8.0], "600 K": [0.0075, 0.075, 0.75, 7.4], "900 K": [0.0069, 0.069, 0.69, 6.8]}, "c": {"300 K": [0.017, 0.17, 1.6, 15], "600 K": [0.012, 0.12, 1.2, 11], "900 K": [0.0093, 0.093, 0.92, 8.9]}}, "fermi_level_below_the_valence_band_top_eV": {"300 K": [-0.16, -0.1, -0.04, 0.03], "600 K": [-0.39, -0.27, -0.15, -0.02], "900 K": [-0.63, -0.45, -0.28, -0.09]}, "conductivity_mass_in_electron_masses": {"300 K": [2.6, 2.6, 2.6, 2.7], "600 K": [3.1, 3.1, 3.2, 3.3], "900 K": [3.7, 3.7, 3.7, 3.7]}, "seebeck_mass_in_electron_masses": {"300 K": [7.3, 7.3, 7.3, 7.5], "600 K": [7.6, 7.6, 7.6, 7.7], "900 K": [7.6, 7.6, 7.6, 7.6]}, "highest_power_factor_over_relaxation_time_1e10_W_per_m_K2_s": {"300 K": 31, "600 K": 57, "900 K": 70}, "doping_at_that_power_factor_per_cm3": {"300 K": 1e+21, "600 K": 1e+21, "900 K": 1e+21}, "seebeck_coefficient_at_that_power_factor_microvolt_per_K": {"300 K": 172, "600 K": 256, "900 K": 305}, "gap_of_these_bands_eV": 4.21}, "ground_state": {"method": "r²SCAN", "program": "dft", "energy_above_hull_meV_per_atom": 10, "magnetic_order": "none"}, "notes_on_the_results": {"notes": ["The bands have a gap of 4.21 eV, against a gap of 4.23 eV without spin–orbit coupling.", "Within 0.3 eV of their top, the valence bands have maxima at the zone-boundary point k = (0.5, 0.5, 0) (2 valleys), at a point near k = (0, 0, 0.14) (2 valleys, 0.05 eV lower), at a point near k = (0.21, 0, 1) (4 valleys, 0.08 eV lower), at Γ (one valley, 0.08 eV lower) and further off at other points. Here k is in the reciprocal axes of the conventional cell. Valleys with a barrier of under 15 meV between them count as one.", "The highest power factor is sought among the dopings of 10¹⁷ to 10²¹ per cm³ that give the coefficient the carriers' own sign, and leave the Fermi level within 0.5 eV of the gap. At 300, 600 and 900 K it is still rising at one of those limits.", "The remaining notes are on the crystal's structure and ground state.", "The crystal lies 10 meV per atom above another structure of this formula, a measured one (COD 1528398) in space group Pnma."], "on_the_method": {"known_error": "In our only tests with gaps over 1 eV in r²SCAN, on three oxides and TiCoSb, whose gaps reach 2.2 eV, it fell short of all 14 measured coefficients, typically by a third."}}, "run_times": {"this_property": ["r²SCAN+SOC single point with band energies, 3 runs (10 atoms, 75 k-points): from 6 s (bands at 25 k-points) to 17 s (bands at 135 k-points) on 16 vCPUs (AMD EPYC), summing to 31 s.", "BoltzTraP2, band interpolation and Boltzmann transport (10 atoms, 12 bands, 172 irreducible k-points): 7 s on 4 vCPUs (AMD EPYC).", "BoltzTraP2, band interpolation and search for valleys (10 atoms, 12 bands, 172 irreducible k-points): 4 s on 4 vCPUs (AMD EPYC).", "Together these used 9.0 vCPU-minutes."]}}